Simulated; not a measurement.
{"formula": "BaSr4Au2O8", "space_group": "I4/mmm", "property": "point defect", "of": {"defect": "La on Sr's site"}, "method": {"name": "HSE06 supercell at one k-point, with the atoms held where r²SCAN left them after a search in PBEsol, and corrected for its size", "program": "VASP 6.6.1, with our DFT code for the band gap and the permittivities, and pydefect 0.10.1 for the correction"}, "notes": ["Charges from +1 to −1 were calculated, in a supercell of 60 atoms whose images lie 10.7 Å apart. There, at one mean-value k-point, away from Γ, VASP relaxed twelve defect structures with PBEsol, and then, with r²SCAN, the best at each charge that the defect held. A relaxation stops, often at its first step in the second functional, once it is predicted to gain under 4 meV more in the first or 8 meV in the second, and that gain is counted. One that runs out of steps may have up to 50 meV left. The size correction (after Kumagai and Oba) uses a static permittivity of 12.4 to 13.4 by axis.", "This La has its usual valence at a charge of +1, so at −1 the last electrons may be trapped on the host's atoms beside it. Only the nearest neighbours are listed, so longer bonds may be left out.", "The remaining notes are on the crystal's structure and ground state.", "In our tests on compounds of Rh, Ir, Pd, Pt or Au with oxygen or a halogen, the gap in r²SCAN was typically 30 to 50% narrower than HSE06's, which may itself be too wide."], "caution": "Some of these results are doubtful; see the notes after them.", "values": {"host_band_gap_eV": 3.02, "stable_charges": null, "transition_levels": [{"charges": "+1/-1", "above_valence_band_eV": null, "below_conduction_band_eV": null}]}, "structure": {"cell": {"a": 8.434, "c": 6.584}, "sites": [["Ba", "2a", 0, 0, 0], ["Sr", "8h", 0.2784, 0.2784, 0], ["Au", "4d", 0, 0.5, 0.25], ["O", "16n", 0, 0.2603, 0.2432]], "relaxed_in": "r²SCAN", "starting_structure": "a calculated one, made by putting other elements into a structure from the Materials Project or the Crystallography Open Database and relaxing it with the learned potential PET-OMat"}, "ground_state": {"method": "r²SCAN", "program": "our DFT code", "energy_above_hull_meV_per_atom": 0, "magnetic_order": "none"}, "notes_on_the_results": {"notes": ["VASP then ran HSE06 on three of the defect's structures and on the perfect cell, with the atoms held. Those are the states that were stable in r²SCAN or might become so, with any other spin that lay lowest in PBEsol but that neither of the two could hold, and the hybrid hasn't tested any other charge. The valence-band top is the perfect cell's highest level, moved by r²SCAN's step from its k-point to the true top, and the gap of 3.0 eV is HSE06's by our DFT code. These values leave out spin–orbit coupling, which narrows the ground state's gap by 0.04 eV.", "As the Fermi level rises through the gap, the defect's charge seems to go from +1 to −1. (+1/−1) isn't settled: at a charge of 0, the study in r²SCAN, with self-interaction taken out, traps its electron, and the hybrid binds it less than that study does, and by under 0.6 eV if at all, on a structure from that study. Whatever that state's energy, the charges +1 and −1 cross 2.76 eV above the valence-band top and 0.26 eV below the conduction-band bottom, so the donor level is at least that deep. The charge of −1 may not be stable at all, since the state at a charge of 0 may lie lower.", "Counting from the valence-band top, the study from r²SCAN's energies, in the same gap, has (+1/0) at 2.38 eV. That study's energy at a charge of 0 isn't plain r²SCAN's, whose self-interaction tends to spread a carrier. The trapped electron's energy is taken from its orbital, as calculated in the same structure without that carrier. Not all of that study's levels are settled.", "At a charge of +1, it has 8 O at 2.44 to 2.77 Å, where Sr had 8 O at 2.54 to 2.85 Å. At a charge of −1, it has 7 O at 2.15 to 2.90 Å, where Sr had 8 O at 2.54 to 2.85 Å (of which 1 O is now 3.13 Å away), and one O atom has moved 0.8 Å off its site.", "With self-interaction taken out, the study in r²SCAN traps an electron 0.64 eV from the conduction-band bottom, at a charge of 0. Methods can differ by half an eV or more on such a carrier, even on one structure.", "Where La has a partly filled d or f shell, its levels are less sure, since its structures and spins come from semilocal functionals, and a hybrid too can misplace such a shell. At a charge of −1 the extra electrons spread widely from each of the search's usual starting structures that settled in PBEsol, whose conduction band lies too low. So four distorted starting structures were relaxed again at a k-point where that band lies 0.30 eV higher. The lowest structure that kept those electrons localised was relaxed in r²SCAN at the usual k-point, and kept them there too.", "These further numbers aren't settled. A state at a charge of 0 isn't counted, since a carrier is bound less than in r²SCAN with its self-interaction taken out. If it is counted, then by HSE06's own states, at +1, 0 and −1, the metastable (+1/0) lies 0.23 eV below the conduction-band bottom.", "No starting structure put a second electron into the first one's distortion, so a state with two may lie lower than any here, which would deepen its level or add one.", "HSE06 often makes so wide a gap too narrow, by a few tenths of an eV or, in the widest, by over 2 eV, so levels may lie further from one edge or both than is given, and one just inside the true gap may be missed."], "on_the_method": {"known_error": "Twenty donors' levels were 0.13 eV from measured ones on average, but the eight deeper than 0.1 eV were 0.3 off and the worst 1.2."}}, "run_times": {"this_property": ["Our DFT code, r²SCAN single point (15 atoms, 45 k-points): 9 s on 4 vCPUs (Intel Xeon).", "Our DFT code, HSE06 single point with band energies (15 atoms, 45 k-points, bands at 1 k-point): 44 s on 16 vCPUs (AMD EPYC).", "Our DFT code, r²SCAN single point with band energies (15 atoms, 5×5×5 k-mesh, bands at 4 k-points): 12 s on 4 vCPUs (Intel Xeon).", "Our DFT code, r²SCAN DFPT Γ-point phonons, permittivity and Born charges with their ground state (15 atoms, 4×4×4 k-mesh, further k-points of its own for the field's response): 43 s on 16 vCPUs (AMD EPYC).", "pydefect, finite-size charge corrections, 18 runs: 2 to 3 s each on 4 vCPUs (AMD EPYC), summing to 45 s.", "Its runs, timed or not, include those on the perfect crystal, and the semilocal search for the defect's structures."]}}